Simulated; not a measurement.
{"formula": "HfTaCo2Ir2Zn2", "space_group": "P-4m2", "property": "altermagnetism and spin splitting", "method": {"name": "r²SCAN", "program": "dft", "known_error": "Its classing of a given order agreed with a second analysis for all 137 antiferromagnets in our tests, so it is as sure as the calculated order and structure."}, "notes": ["In the calculated order, spins are opposed in half of the Co–Co pairs at 4.28 Å and in all at 4.32 Å. The real crystal's pattern can be another.", "The values leave out spin–orbit coupling.", "The remaining notes are on the crystal's structure and ground state.", "r²SCAN puts the magnetic metals Cr, Fe and Co too low in energy beside many of their compounds, so one that has been made can seem unstable, most of all where that element is among its competing phases.", "r²SCAN can give a metal moments that are too large, or that the real one lacks, and can choose the wrong order."], "caution": "Some of these results are doubtful; see the notes after them.", "values": {"is_altermagnet": false, "largest_spin_moment_within_a_sphere_μB": 1.36, "best_other_order_less_best_altermagnet_meV_per_magnetic_atom": -2.1}, "structure": {"cell": {"a": 4.323, "c": 6.158}, "sites": [["Hf", "1a", 0, 0, 0], ["Ta", "1c", 0.5, 0.5, 0.5], ["Co", "2g", 0, 0.5, 0.2572], ["Ir", "2g", 0, 0.5, 0.7414], ["Zn", "1b", 0.5, 0.5, 0], ["Zn", "1d", 0, 0, 0.5]], "relaxed_in": "r²SCAN", "starting_structure": "a calculated one from the Open Quantum Materials Database"}, "ground_state": {"method": "r²SCAN", "program": "dft", "energy_above_hull_meV_per_atom": 20, "magnetic_order": "antiferromagnetic"}, "notes_on_the_results": {"notes": ["It isn't an altermagnet, since a translation takes one spin's atoms to the other's, which makes the two spins' bands the same at every k-point. Of the orders that were searched, the best altermagnet lies within 4 meV per Co of it, which is too close to rank. That compares the best order of each sort on the structure and k-points of the search's rougher runs, and so leaves out what each gains by relaxing. The two oppose about the same shares of the near pairs of spins, so a list of orders by those shares may show them as one."]}}